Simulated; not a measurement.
{"material": "amorphous Si₂₈Te₇₂", "nominal_atomic_percent": {"Si": 28.0, "Te": 72.0}, "how_its_cells_were_made": "A learned potential (a NEP) cooled 6 melts of about 100 atoms (starting temperature 1200 K) at 0.7 K/ps, under 0.3 GPa, and another, PET-MAD, annealed them. VASP, in r²SCAN+rVV10 without spin, then relaxed each glass's atoms and volume at 0 K. The melts were cooled under a load, which was chosen to bring six trial glasses near their measured densities. So fast a quench leaves more disorder than a real glass has, and the composition may really crystallise or unmix.", "cell": "Number 1 of 6. One cell's values scatter about the glass's.", "atoms_in_the_cell": {"Si": 28, "Te": 72}, "structure": {"method": "A learned potential's quench, last relaxed in r²SCAN+rVV10 by our DFT code.", "cubic_cell_side_angstrom": 15.388, "positions_angstrom": {"Si": [[11.5, 3.55, 5.08], [1.43, 15.19, 15.36], [4.99, 4.25, 14.24], [8.35, 12.0, 12.17], [7.16, 11.03, 5.9], [1.24, 13.27, 2.94], [10.11, 1.73, 4.34], [15.35, 8.71, 8.82], [12.85, 1.05, 10.9], [1.04, 10.26, 10.21], [14.72, 6.46, 0.22], [2.43, 0.58, 5.33], [8.35, 13.91, 15.15], [5.26, 3.49, 8.58], [7.7, 11.52, 9.06], [4.57, 9.21, 3.7], [10.85, 3.61, 8.88], [0.52, 0.53, 13.34], [14.95, 14.87, 3.33], [14.98, 5.14, 3.84], [11.4, 8.22, 0.04], [5.09, 4.51, 10.66], [0.03, 13.34, 10.44], [12.24, 7.18, 9.91], [7.05, 5.37, 13.82], [14.5, 3.83, 12.89], [3.41, 7.61, 9.25], [4.84, 7.35, 0.53]], "Te": [[3.26, 9.4, 11.05], [6.8, 12.22, 14.1], [11.02, 0.65, 2.18], [5.06, 5.19, 6.72], [12.64, 3.0, 14.4], [3.37, 6.25, 14.17], [3.03, 2.26, 8.71], [12.15, 9.16, 11.5], [12.6, 14.01, 3.38], [1.29, 12.72, 0.47], [1.09, 12.14, 8.47], [6.95, 8.85, 4.56], [15.37, 0.23, 5.71], [9.04, 0.42, 13.62], [7.83, 9.85, 10.96], [13.23, 14.33, 9.59], [9.93, 15.34, 6.13], [10.94, 5.26, 10.82], [1.03, 11.07, 4.22], [14.85, 6.31, 13.08], [14.4, 2.98, 10.48], [5.51, 11.32, 7.83], [10.52, 12.6, 0.21], [8.03, 13.68, 10.31], [10.44, 1.5, 10.28], [7.83, 2.72, 3.82], [9.28, 4.44, 14.34], [1.62, 15.12, 11.21], [3.68, 11.21, 4.91], [3.93, 0.3, 15.08], [9.03, 5.05, 2.79], [10.79, 9.76, 3.84], [9.32, 11.15, 7.18], [7.24, 14.87, 5.82], [2.96, 2.92, 4.47], [5.22, 5.92, 2.61], [13.41, 10.03, 7.83], [5.71, 7.44, 8.18], [11.52, 7.98, 7.66], [14.63, 6.41, 9.45], [0.96, 5.15, 1.66], [7.18, 1.86, 8.48], [0.12, 1.23, 1.58], [12.79, 3.37, 7.27], [10.43, 5.86, 5.06], [4.34, 2.79, 0.88], [0.12, 8.85, 0.46], [13.2, 0.43, 13.41], [6.86, 6.09, 11.37], [15.18, 11.42, 12.07], [3.25, 7.12, 4.13], [3.38, 14.52, 3.5], [1.28, 2.9, 13.69], [12.35, 6.04, 0.96], [7.14, 14.98, 1.6], [8.79, 3.89, 7.38], [7.02, 7.75, 14.77], [2.71, 5.42, 10.37], [3.75, 15.34, 7.38], [13.37, 9.13, 3.24], [10.76, 12.53, 12.88], [4.17, 9.67, 1.22], [7.2, 12.72, 4.06], [9.44, 8.56, 1.66], [1.09, 4.42, 5.78], [10.23, 8.11, 13.17], [13.08, 10.14, 15.29], [4.9, 2.64, 12.31], [14.43, 7.29, 5.04], [1.96, 8.35, 7.31], [8.39, 2.03, 0.46], [13.26, 3.38, 3.26]]}}, "density": {"method": "The volume that VASP's r²SCAN+rVV10 gave after the learned potential's quench.", "known_error": "It was about 4% under the measured density in 32 chalcogenide glasses and films.", "g_per_cm3": 4.55}, "thermal_conductivity": {"method": "Calculated by the harmonic theory of Allen and Feldman, in r²SCAN+rVV10 without spin, by our plane-wave PAW DFT code. That relaxed the cell's atoms again at its volume, to 0.003 eV/Å, and found its force constants by perturbation theory, at 300 eV and Γ. They were interpolated to 4×4×4 wavevectors, with the long-ranged forces of the Born charges. A mode's diffusivity sums its couplings to the others by the heat flux, and we gave that sum's delta function a Gaussian's standard deviation of 0.31 meV, which is four spacings of the lower half of the modes. The modes have Bose–Einstein statistics, and the structure is frozen at every temperature. Anharmonicity, the long free paths of sound waves, any electrons' heat and a film's interfaces are left out.", "known_error": "It usually reads low, and it failed its check on changes. For about 35 chalcogenide glasses and films at room temperature, it gave a median of about 0.75 of the measured value, and 0.6 to 1.15 for eight in ten. Most bulk selenides read about 0.7, as did Ge₂Sb₂Te₅, the best-measured film, while one laboratory's films and two Te-rich glasses mostly read high. It followed the changes among bulk Ge–Ga–Se glasses, but among like tellurides it did worse than assuming none. Other temperatures are unchecked, and many such glasses soften or crystallise below 600 K.", "at_300_k_w_per_m_k": 0.11, "along_x_y_and_z_at_300_k_w_per_m_k": [0.0883, 0.116, 0.126], "by_temperature_w_per_m_k": {"100 K": 0.0992, "150 K": 0.104, "200 K": 0.107, "250 K": 0.109, "300 K": 0.11, "400 K": 0.111, "500 K": 0.112, "600 K": 0.112}}, "dielectric_response": {"method": "Perturbation theory in r²SCAN+rVV10 by our DFT code, on one shifted k-point, with the ions' part from the harmonic modes at Γ. One soft mode can dominate that part in a cell.", "known_error": "These weren't checked against measurements, and defect levels in a quenched cell's gap can inflate them. In 99 chalcogenide cells the electronic constant was a median 6% above that of a method in VASP, and the static one 9%. In this cell, the program warned that the k-points may be too few for this response.", "electronic_dielectric_constant": 8.91, "static_dielectric_constant": 12.4, "mean_born_charges_e": {"Si": 1.79, "Te": -0.7}}, "run_times": ["r²SCAN+rVV10 relaxation, perturbation theory with a field and Allen–Feldman sums in our DFT code (100 atoms): 2,545 s on 16 vCPUs (AMD EPYC)."]}